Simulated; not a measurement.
{"formula": "ScNi4P2", "space_group": "P4_2/mnm", "property": "Bader charges", "method": {"name": "r²SCAN, with Bader's analysis of the density", "program": "our DFT code", "known_error": "In our tests on over 100 crystals, our DFT code's and VASP's mean charges of an element differed by 0.01 e in the median, and by about 0.3 e at most, in perchlorates, where our DFT code's match a calculation with all the electrons."}, "notes": ["A Bader charge is not an oxidation state: in a salt it's usually smaller, and in an alloy it also counts how the atoms share the space.", "Our own script averages the atoms' charges, and gives any maximum of the density on a bond between two like atoms of a non-metal or metalloid to those atoms.", "Electrons between the atoms, as in an electride, count as an atom's unless the density has a maximum there."], "structure": {"cell": {"a": 6.916, "c": 3.517}, "sites": [["Sc", "2a", 0, 0, 0], ["Ni", "8i", 0.1678, 0.5816, 0], ["P", "4f", 0.2791, 0.2791, 0]], "relaxed_in": "r²SCAN", "starting_structure": "a calculated one, made by putting other elements into a structure from the Materials Project or the Crystallography Open Database and relaxing it with the learned potential PET-OMat"}, "values": {"mean_charges_e": {"Sc": 1.65, "Ni": -0.02, "P": -0.78}, "mean_basin_volumes_Å3": {"Sc": 10.1, "Ni": 11.0, "P": 15.1}}, "ground_state": {"method": "r²SCAN", "program": "our DFT code", "energy_above_hull_meV_per_atom": 0, "magnetic_order": "none"}, "run_times": {"this_property": ["Our DFT code, r²SCAN single point with Bader charges (14 atoms, 504 k-points): 44 s on 4 vCPUs (AMD EPYC)."]}}